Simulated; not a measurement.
{"formula": "Ga3AlN4", "space_group": "P-43m", "property": "lattice thermal conductivity", "of": {"temperature_K": 300}, "method": {"name": "the phonons' Boltzmann equation with three-phonon, four-phonon and isotope scattering, and wave-like tunnelling between branches, on forces from r²SCAN", "program": "The DFT code, phono3py 4.13 and FourPhonon 1.3, with our own scripts for the force constants", "known_error": "In our test of r²SCAN near 300 K on 44 crystals that are bonded in three dimensions, it lay typically 13% above single crystals' measured values and 50% above polycrystals', and one in ten was off by a factor of 2."}, "notes": ["Ga and Al are ordered here on sites with like surroundings, over which a real sample may mix them at random. The conductivity is the ordered model's. Scattering by disorder is left out, so the disordered alloy's may be several times lower, above all where it mixes unlike masses.", "The conductivity is a mean over directions, for the perfect lattice as it is at 0 K, whether or not that survives to this temperature.", "The force constants were fitted to the forces in 78 randomly displaced supercells, with Born charges found by perturbation theory with r²SCAN.", "The strongest bonds set the cubic forces' share, which says little of a loosely held atom.", "The carriers' medians are weighted by the heat that each mode carries, and that of the free path needn't be the product of the other two. These medians follow whichever modes still carry the heat, so more scattering can raise them.", "Branches are counted from the lowest at each wavevector.", "The phonons' mesh has 1,331 wavevectors, and a listed mode's share of the heat is that of all its equivalent wavevectors together. The modes nearest Γ also stand for the longer waves that the mesh misses, so their shares, and those of the lowest frequencies, depend on the mesh.", "Tunnelling between branches is in the conductivity, and is left out of the shares of the heat and of the medians.", "The grains' walls are taken to scatter every phonon.", "Wavevectors q are in the reciprocal axes of the conventional cell.", "The remaining notes are on the crystal's structure and ground state.", "The gap in r²SCAN is typically 20 to 30% too narrow, by our tests."], "structure": {"cell": {"a": 4.466}, "sites": [["Ga", "3c", 0, 0.5, 0.5], ["Al", "1a", 0, 0, 0], ["N", "4e", 0.2447, 0.2447, 0.2447]], "relaxed_in": "r²SCAN", "starting_structure": "a calculated one from the Open Quantum Materials Database"}, "values": {"conductivity_W_per_m_K": 130, "isotopically_pure_conductivity_W_per_m_K": 140, "conductivity_in_100_nm_grains_W_per_m_K": 34, "frequency_below_which_heat_is_carried_in_100_nm_grains_cm-1": {"50%": 144, "90%": 239}, "percent_of_heat_by_the_lowest_three_branches_in_100_nm_grains": 72, "lattice_thermal_diffusivity_mm2_per_s": 50, "isochoric_heat_capacity_MJ_per_m3_K": 2.52, "heat_carriers": {"median_free_path_nm": 360, "median_speed_km_per_s": 4.4, "median_lifetime_ps": 72, "percent_of_heat_capacity_that_carries_half_the_heat": 1.9}, "frequency_below_which_heat_is_carried_cm-1": {"50%": 107, "90%": 174}, "percent_of_heat_by_frequency_cm-1": {"0 to 50": 16, "50 to 75": 9, "75 to 100": 20, "100 to 125": 18, "125 to 150": 16, "150 to 175": 11, "175 to 200": 3, "200 to 225": 2, "over 225": 5}, "percent_of_heat_by_branch": {"1": 34, "2": 28, "3": 27, "4": 2, "5": 1, "6": 1, "7 to 24": 6}, "modes_that_carry_the_most_heat": [{"branch": 3, "at": "q = (1/11, 0, 0)", "equivalent_wavevectors": 6, "frequency_cm-1": 50, "speed_km_per_s": 7.2, "lifetime_ps": 400, "percent_of_heat": 6.4}, {"branch": 3, "at": "q = (1/11, 1/11, 0)", "equivalent_wavevectors": 12, "frequency_cm-1": 80, "speed_km_per_s": 8.0, "lifetime_ps": 180, "percent_of_heat": 5.9}, {"branch": 3, "at": "q = (2/11, 1/11, 0)", "equivalent_wavevectors": 24, "frequency_cm-1": 119, "speed_km_per_s": 7.3, "lifetime_ps": 76, "percent_of_heat": 3.3}, {"branch": 2, "at": "q = (1/11, 0, 0)", "equivalent_wavevectors": 6, "frequency_cm-1": 37, "speed_km_per_s": 5.4, "lifetime_ps": 360, "percent_of_heat": 3.2}, {"branch": 1, "at": "q = (1/11, 0, 0)", "equivalent_wavevectors": 6, "frequency_cm-1": 37, "speed_km_per_s": 5.4, "lifetime_ps": 360, "percent_of_heat": 3.2}, {"branch": 1, "at": "q = (2/11, 1/11, 0)", "equivalent_wavevectors": 24, "frequency_cm-1": 62, "speed_km_per_s": 5.2, "lifetime_ps": 130, "percent_of_heat": 2.9}, {"branch": 3, "at": "q = (2/11, 1/11, 1/11)", "equivalent_wavevectors": 24, "frequency_cm-1": 138, "speed_km_per_s": 7.6, "lifetime_ps": 54, "percent_of_heat": 2.4}, {"branch": 1, "at": "q = (3/11, 2/11, 1/11)", "equivalent_wavevectors": 48, "frequency_cm-1": 94, "speed_km_per_s": 4.0, "lifetime_ps": 98, "percent_of_heat": 2.3}], "heat_capacity_weighted_anharmonic_linewidth_percent_of_frequency": 0.35, "cubic_forces_at_classical_thermal_displacements_percent_of_harmonic": 13, "four_phonon_percent_of_heat_carrying_phonons_scattering": 3, "tunnelling_percent_of_conductivity": 1}, "ground_state": {"method": "r²SCAN", "program": "dft", "energy_above_hull_meV_per_atom": 12, "magnetic_order": "none"}, "notes_on_the_results": {"notes": ["The conductivity would be 3% higher without four-phonon scattering, and 1% lower in the relaxation-time approximation.", "Our own correction for the longest sound waves, which phono3py's mesh samples poorly, gives 10% of the conductivity.", "By the fitted force constants, the lowest optical mode at Γ is 197 cm⁻¹, with 94% of its kinetic energy on Ga; and the lowest mode of the waves that double the cell, at R, is 141 cm⁻¹, with 88% of its kinetic energy on Ga and 12% on N.", "A separate calculation of its harmonic spectrum, by frozen waves, found no imaginary mode at its own wavevectors.", "The remaining notes are on the crystal's structure and ground state.", "Another structure of this formula, one from the Materials Project in space group Pm, lies 8 meV per atom below the crystal."]}, "run_times": {"this_property": ["Drawing of randomly displaced supercells: 1 s on 4 vCPUs (AMD EPYC).", "r²SCAN single point, 82 runs: from 5 s (32 atoms, 6 k-points) to 20 s (40 atoms, 16 k-points) on 4 vCPUs (AMD EPYC), summing to 15 min.", "r²SCAN DFPT permittivity and Born charges with their ground state (8 atoms, 256 k-points, further k-points of its own for the field's response): 15 s on 4 vCPUs (AMD EPYC).", "phono3py and FourPhonon, phonon Boltzmann transport with three-phonon scattering and randomly sampled four-phonon processes, after a fit of force constants to given forces (8 atoms, 1,331 three-phonon q-points): 64 s on 16 vCPUs (AMD EPYC).", "Together these used 79 vCPU-minutes."]}}